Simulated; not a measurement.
{"formula": "HfTiFe2", "space_group": "P4/mmm", "property": "magnetic ground state among collinear orders", "method": {"name": "r²SCAN", "program": "dft", "known_error": "On metals of V to Ni other than oxides and halides in our tests, it told rightly whether a magnet has a net moment or is an antiferromagnet in 82 of 96, made strong magnets' net moments 14% too large on average, and gave moments to 13 of 22 that have no magnetic order. Its competing phases and elements may have used any of our builds. Put on one zero, their energies agreed within 0.13 meV per atom in nine of ten, but about one magnetic run in fifty ended in another state."}, "notes": ["The values leave out spin–orbit coupling.", "r²SCAN puts the magnetic metals Cr, Fe and Co too low in energy beside many of their compounds, so one that has been made can seem unstable, most of all where that element is among its competing phases."], "values": {"magnetic_order": "none", "kind_of_order_is_decided_in_this_method": true, "net_moment_μB_per_formula_unit": 0.0}, "structure": {"cell": {"a": 3.034, "c": 6.071}, "sites": [["Hf", "1a", 0, 0, 0], ["Ti", "1b", 0, 0, 0.5], ["Fe", "2h", 0.5, 0.5, 0.2634]], "relaxed_in": "r²SCAN", "starting_structure": "a calculated one from the Alexandria database"}, "ground_state": {"method": "r²SCAN", "program": "dft", "energy_above_hull_meV_per_atom": 69}, "notes_on_the_results": {"notes": ["This is the lowest state found from 15 collinear starts. With the two compared states relaxed and with the full k-points, the best magnetic state is ferrimagnetic, with moments of up to 1.8 μB, and lies 14.8 meV per Ti or Fe atom higher."]}}